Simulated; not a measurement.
{"formula": "Er2SiO5", "space_group": "C2/c", "property": "band gap", "method": {"name": "HSE06, without phonons or spin–orbit coupling", "program": "our DFT code"}, "notes": ["Real 4f levels can lie within the gap, and absorb light below it.", "The remaining notes are on the crystal's structure and ground state.", "Er is calculated as trivalent, with its 4f electrons held in the core, so their moment and levels are left out. Its PAW file is pslibrary's, regenerated with an added f projector that was set by agreement with VASP."], "structure": {"cell": {"a": 14.332, "b": 6.659, "c": 10.281, "beta": 122.24}, "sites": [["Er", "8f", 0.0365, 0.244, 0.465], ["Er", "8f", 0.1405, 0.1255, 0.835], ["Si", "8f", 0.1819, 0.4083, 0.3079], ["O", "8f", 0.0182, 0.0968, 0.8983], ["O", "8f", 0.0888, 0.4982, 0.1404], ["O", "8f", 0.1188, 0.2102, 0.3206], ["O", "8f", 0.2012, 0.4318, 0.9396], ["O", "8f", 0.2025, 0.1478, 0.675]], "relaxed_in": "r²SCAN", "starting_structure": "a calculated one from the Materials Project"}, "values": {"band_gap_eV": 6.45, "gap_type": "direct", "valence_top_at": "Γ", "conduction_bottom_at": "Γ", "least_direct_gap_eV": 6.45}, "ground_state": {"method": "r²SCAN", "program": "our DFT code", "energy_above_hull_meV_per_atom": 0, "band_gap_eV": 5.4, "magnetic_order_without_4f_moments": "none"}, "notes_on_the_results": {"on_the_method": {"known_error": "In our tests on 19 crystals other than halides to which it gave over 6 eV, HSE06 missed the measured gap, mostly an edge of absorption, by 0.65 eV on average, and was usually too narrow."}}, "run_times": {"this_property": ["Our DFT code, HSE06 single point with band energies (32 atoms, 16 k-points, bands at 3 k-points): 3.5 min on 16 vCPUs (AMD EPYC)."]}}